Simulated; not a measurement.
{"formula": "MnGe3Cl8", "space_group": "P1", "property": "magnetic ordering temperature, exchange couplings and magnons", "method": {"name": "r²SCAN+U+rVV10 (U = 1.7 eV on Mn) fit to collinear orders' energies, with a classical Monte Carlo", "program": "The DFT code and UppASD 6.0.2", "known_error": "On oxides and fluorides with a U it was mostly too low, and came within a quarter of the measured ordering temperature for 7 of 9 in our first test but only 1 of 11 in a second, where it gave 0.1 to 2 times the measured one, and it was far too high for a ferromagnetic iodide."}, "notes": ["The couplings are from the energies of collinear orders, with the relaxed crystal held. 14 runs were made, in cells of up to 24 atoms. The k-meshes have 16 to 27 points.", "The magnons are from linear spin-wave theory without anisotropy.", "The Curie–Weiss temperature is much rougher than an ordering temperature, and can have the wrong sign where couplings compete.", "A coupling's neighbours are the number of such pairs that an atom of its first site has, on average.", "With the same couplings, quantum spins S would have mean-field and Curie–Weiss temperatures (S + 1)/S times as large as these classical ones.", "With a U the couplings and magnons may still be too strong. Classical spins order too low, which can hide that in the temperature.", "The remaining notes are on the crystal's structure and ground state.", "In our tests on five chlorides and bromides, the gap in r²SCAN with a U was up to 1.5 eV too narrow.", "r²SCAN+U+rVV10 can choose the wrong magnetic order, or give one to a crystal that really has none."], "caution": "Some of these results are doubtful; see the notes after them.", "values": {"neel_temperature_K": 8.9, "mean_field_temperature_K": 43, "curie_weiss_temperature_K": -43, "model_keeps_the_order": true, "magnon_bandwidth_meV": 4.4, "fastest_magnon_speed_km_per_s": 3.5, "slowest_magnon_speed_km_per_s": 0.31, "mean_spins_with_what_they_induce_μB": {"Mn": 5.0}, "chief_couplings": [{"pair": "Mn–Mn", "distance_Å": 5.21, "neighbours": 2, "spins": "opposed", "J_meV": -5.38}, {"pair": "Mn–Mn", "distance_Å": 7.96, "neighbours": 2, "spins": "opposed", "J_meV": -0.16}, {"pair": "Mn–Mn", "distance_Å": 8.25, "neighbours": 2, "spins": "opposed", "J_meV": -0.02}, {"pair": "Mn–Mn", "distance_Å": 8.4, "neighbours": 2, "spins": "parallel", "J_meV": -0.03}]}, "structure": {"cell": {"a": 5.213, "b": 7.955, "c": 8.248, "alpha": 107.98, "beta": 95.92, "gamma": 103.91}, "sites": [["Mn", "1a", 0, 0, 0], ["Ge", "1a", 0.4349, 0.8954, 0.6212], ["Ge", "1a", 0.4729, 0.3353, 0.4261], ["Ge", "1a", 0.9953, 0.5604, 0.1867], ["Cl", "1a", 0.0594, 0.0922, 0.32], ["Cl", "1a", 0.1648, 0.3317, 1.0104], ["Cl", "1a", 0.2563, 0.5248, 0.5964], ["Cl", "1a", 0.438, 0.7625, 0.2809], ["Cl", "1a", 0.5007, 1.0056, 0.9677], ["Cl", "1a", 0.6127, 0.233, 0.6495], ["Cl", "1a", 0.8829, 0.8821, 0.6666], ["Cl", "1a", 0.8863, 0.663, 0.9597]], "relaxed_in": "r²SCAN+U+rVV10 (U = 1.7 eV on Mn)", "starting_structure": "a calculated one from the Alexandria database"}, "ground_state": {"method": "r²SCAN+U+rVV10", "program": "dft", "energy_above_hull_meV_per_atom": 47, "magnetic_order": "antiferromagnetic"}, "notes_on_the_results": {"notes": ["They are fitted to E = −Σ J e·e over pairs of unit vectors, so a positive J favours parallel spins. There are 5 couplings, out to 9.3 Å, which take in those of longer bonds. Of the couplings, 1 is too small to tell from none, and taken as none. The fit misses the energies by 0.02 meV per spin, where those energies span 11 meV per spin.", "All of one atom's couplings add up to: Mn +11.1 meV. In such a sum each counts as positive where it favours this order. In the model, parallel spins lie 11 meV per spin above this order, with the structure held.", "In the model this order is stable against every small turn, so no spiral, canting or other order lies lower.", "In one direction its order has next to no stiffness, since its layers or chains are hardly coupled or since couplings cancel, and a lone layer or chain of such spins never quite orders. So the Monte Carlo's figure is only an estimate: the temperature at which the order spreads across the finite sample that was simulated, or across one of its layers. Whether and where the real crystal orders would depend on its anisotropy and on quantum fluctuations, which are left out.", "The remaining notes are on the crystal's structure and ground state.", "The crystal's relaxation moved far from the starting structure."]}, "run_times": {"this_property": ["r²SCAN+U+rVV10 single point, 14 runs (24 atoms, spin-polarised): from 9 s (20 k-points) to 32 s (18 k-points) on 16 vCPUs, summing to 4.6 min.", "UppASD, classical Heisenberg Monte Carlo temperature scan with the model's ground state and spin waves (2 spins and 8 couplings per cell, supercells of some thousands of spins): 21 s on 16 vCPUs (AMD EPYC).", "Together these used 79 vCPU-minutes."]}}